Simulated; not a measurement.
{"formula": "RbCd3Cl7", "space_group": "C2/m", "property": "Bader charges", "method": {"name": "r²SCAN+rVV10, with Bader's analysis of the density", "program": "our DFT code", "known_error": "In our tests on over 100 crystals, our DFT code's and VASP's mean charges of an element differed by 0.01 e in the median, and by about 0.3 e at most, in perchlorates, where our DFT code's match a calculation with all the electrons."}, "notes": ["Sites are numbered by element in the order of the structure's list, and are given only where an element's atoms differ by 0.05 e or more.", "A Bader charge is not an oxidation state: in a salt it's usually smaller, and in an alloy it also counts how the atoms share the space.", "Our own script averages the atoms' charges, and gives any maximum of the density on a bond between two like atoms of a non-metal or metalloid to those atoms.", "The remaining notes are on the crystal's structure and ground state.", "The gap of a halide in r²SCAN+rVV10 is typically 25 to 35% too narrow, by our tests."], "caution": "The crystal's structure or ground state is in some doubt; see the notes after the results.", "structure": {"cell": {"a": 8.983, "b": 9.464, "c": 6.563, "beta": 101.48}, "sites": [["Rb", "2a", 0, 0, 0], ["Cd", "2b", 0, 0.5, 0], ["Cd", "4h", 0, 0.2809, 0.5], ["Cl", "2c", 0, 0, 0.5], ["Cl", "4i", 0.3469, 0, 0.2941], ["Cl", "8j", 0.1608, 0.2998, 0.2227]], "relaxed_in": "r²SCAN+rVV10", "starting_structure": "a calculated one from the Alexandria database"}, "values": {"mean_charges_e": {"Rb": 0.87, "Cd": 1.22, "Cl": -0.65}, "charges_of_unlike_sites_e": {"Cl1": -0.69, "Cl2": -0.63, "Cl3": -0.65}, "mean_basin_volumes_Å3": {"Rb": 26.9, "Cd": 16.6, "Cl": 28.1}}, "ground_state": {"method": "r²SCAN+rVV10", "program": "our DFT code", "energy_above_hull_meV_per_atom": 56, "magnetic_order": "none"}, "notes_on_the_results": {"notes": ["The remaining notes are on the crystal's structure and ground state.", "The crystal's relaxation moved far from the starting structure."]}, "run_times": {"this_property": ["Our DFT code, r²SCAN+rVV10 single point with Bader charges (11 atoms, 147 k-points): 8 s on 16 vCPUs (Intel Xeon)."]}}